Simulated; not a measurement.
{"material": "amorphous Si₀.₆Hf₀.₄O₁.₇₁N₀.₁₉ on 4H-SiC", "family": "amorphous insulators on GaN and silicon carbide", "design": {"channel": "4H-SiC", "host": "Si", "guest": "Hf", "share": 0.4, "nitrogen": 0.1}, "what": "one periodic stack of amorphous Si₀.₆Hf₀.₄O₁.₇₁N₀.₁₉ and 4H-SiC(0001), with two interfaces", "formula": "Hf14C120H24N8O70Si141", "method": "Quenched from the melt with the learned potential PET-MAD, and partly relaxed in r²SCAN with the channel's inner planes held. The barriers use this stack's line-up, HSE06 edges for the channel, and dielectric-dependent PBE0 edges for the vibrating glass. The channel is two mirrored halves, whose backs are capped with hydrogen and face each other across a gap.", "check_against_measurements": {"summary": "Barriers for holes were compared with 18 photoemission values from three groups, mostly of simple oxides on GaN. A change of insulator within one group's values was 0.63 eV off, against 1.03 eV for predicting no change, but among the metal oxides alone it was hardly better than predicting no change. Barriers for electrons failed the same check (1.6 eV off, no better than no change), and oxynitrides, the interface's own dipole and the other properties are unchecked.", "properties": {"barrier for holes": {"bar": "missed, with an error in a change of 0.63 eV, where 0.5 was allowed and predicting no change gives 1.03", "least_change_taken_as_resolved": "0.65 eV"}}, "failed": {"barrier for electrons": "an error in a change of 1.63 eV, against a bar of 0.50 and 1.60 for predicting no change"}}, "known_limit": "Against 12 measured cases on GaN and SiC, ten of this method's conduction edges were within about 0.8 eV, as often high as low. MgO's was about 3 eV too low, and that of an oxide of Al and Ti 1.5 eV too high. So a change in the barrier for electrons between insulators was no better than predicting none.", "caveats": ["By our own rule, a cell is partly crystallised if its cations' strongest Bragg peak is over half a perfect crystal's. Glassy ones have 0.15 to 0.4 of it, and some lie between.", "The hybrid's gaps of these glasses can miss those of real films by about 2 eV either way. Silica's is 9.9 eV against a measured 8.9 (Afanas'ev and Stesmans, 2000), and MgO's barriers on GaN are 2.3 eV for holes and 0.1 for electrons, against a measured 1.2 and 2.8 (Supardan and colleagues, 2019)."], "against_photoemission": "This very pair wasn't compared. In the check's SiO₂ on 4H-SiC, the insulator's conduction edge over the channel's valence edge is 0.13 eV above one group's measured value, and the barrier for holes is 0.88 eV above one group's measured value. Nitrogen moves the valence edge, and this design may miss by another amount.", "quench_ps": 13.8, "partly_crystallised": false, "strongest_bragg_peak_of_the_cations": 0.259, "barriers_ev": {"electrons": 1.621, "holes": 2.411}, "r2scan_gap_at_one_k_point_ev": 2.321, "largest_force_left_ev_angstrom": 0.104, "structure_from_learned_potential": {"lattice_angstrom": [[9.228, 5.328, 0.0], [-9.228, 5.328, 0.0], [0.0, 0.0, 45.348]], "sites_fractional": [["Si", 0.0006, 0.5017, 0.606], ["Si", 0.1645, 0.8391, 0.6022], ["Si", 0.0011, 0.9974, 0.6037], ["Si", 0.1723, 0.3366, 0.6065], ["Si", 0.3324, 0.6705, 0.6043], ["Si", 0.3428, 0.1699, 0.6046], ["Si", 0.4966, 0.502, 0.604], ["Si", 0.6735, 0.8324, 0.6064], ["Si", 0.5012, 0.0005, 0.605], ["Si", 0.6666, 0.3335, 0.6036], ["Si", 0.83, 0.6623, 0.602], ["Si", 0.8359, 0.172, 0.6066], ["C", 0.1652, 0.6697, 0.5909], ["C", 0.3356, 0.0016, 0.5897], ["C", 0.1715, 0.1684, 0.5923], ["C", 0.3318, 0.5028, 0.5905], ["C", 0.505, 0.8347, 0.5921], ["C", 0.5027, 0.338, 0.5901], ["C", 0.6646, 0.666, 0.5899], ["C", 0.835, 0.0031, 0.5921], ["C", 0.6676, 0.1669, 0.5907], ["C", 0.834, 0.4976, 0.5902], ["C", 0.9967, 0.8311, 0.5887], ["C", 0.0046, 0.3358, 0.5921], ["Si", 0.166, 0.6667, 0.549], ["Si", 0.334, 0.0005, 0.5485], ["Si", 0.1676, 0.1673, 0.5496], ["Si", 0.3326, 0.5003, 0.5489], ["Si", 0.5015, 0.8338, 0.5496], ["Si", 0.5005, 0.3342, 0.5486], ["Si", 0.6657, 0.6667, 0.5486], ["Si", 0.833, 0.0006, 0.5496], ["Si", 0.6669, 0.1664, 0.5491], ["Si", 0.8335, 0.499, 0.5487], ["Si", 0.9994, 0.8329, 0.5479], ["Si", 0.0011, 0.3338, 0.5498], ["C", 0.1667, 0.5, 0.535], ["C", 0.3333, 0.8333, 0.535], ["C", 0.1667, 1.0, 0.535], ["C", 0.3333, 0.3333, 0.535], ["C", 0.5, 0.6667, 0.535], ["C", 0.5, 0.1667, 0.535], ["C", 0.6667, 0.5, 0.535], ["C", 0.8333, 0.8333, 0.535], ["C", 0.6667, 1.0, 0.535], ["C", 0.8333, 0.3333, 0.535], ["C", 0.0, 0.6667, 0.535], ["C", 0.0, 0.1667, 0.535], ["Si", 0.1667, 0.5, 0.4933], ["Si", 0.3333, 0.8333, 0.4933], ["Si", 0.1667, 1.0, 0.4933], ["Si", 0.3333, 0.3333, 0.4933], ["Si", 0.5, 0.6667, 0.4933], ["Si", 0.5, 0.1667, 0.4933], ["Si", 0.6667, 0.5, 0.4933], ["Si", 0.8333, 0.8333, 0.4933], ["Si", 0.6667, 1.0, 0.4933], ["Si", 0.8333, 0.3333, 0.4933], ["Si", 0.0, 0.6667, 0.4933], ["Si", 0.0, 0.1667, 0.4933], ["C", 0.1667, 0.6667, 0.4794], ["C", 0.3333, 0.0, 0.4794], ["C", 0.1667, 0.1667, 0.4794], ["C", 0.3333, 0.5, 0.4794], ["C", 0.5, 0.8333, 0.4794], ["C", 0.5, 0.3333, 0.4794], ["C", 0.6667, 0.6667, 0.4794], ["C", 0.8333, 0.0, 0.4794], ["C", 0.6667, 0.1667, 0.4794], ["C", 0.8333, 0.5, 0.4794], ["C", 0.0, 0.8333, 0.4794], ["C", 0.0, 0.3333, 0.4794], ["Si", 0.1667, 0.6667, 0.4377], ["Si", 0.3333, 0.0, 0.4377], ["Si", 0.1667, 0.1667, 0.4377], ["Si", 0.3333, 0.5, 0.4377], ["Si", 0.5, 0.8333, 0.4377], ["Si", 0.5, 0.3333, 0.4377], ["Si", 0.6667, 0.6667, 0.4377], ["Si", 0.8333, 0.0, 0.4377], ["Si", 0.6667, 0.1667, 0.4377], ["Si", 0.8333, 0.5, 0.4377], ["Si", 0.0, 0.8333, 0.4377], ["Si", 0.0, 0.3333, 0.4377], ["C", 1.0, 0.5, 0.424], ["C", 0.1667, 0.8333, 0.424], ["C", 0.0, 0.0, 0.424], ["C", 0.1667, 0.3333, 0.424], ["C", 0.3333, 0.6667, 0.424], ["C", 0.3333, 0.1667, 0.424], ["C", 0.5, 0.5, 0.424], ["C", 0.6667, 0.8333, 0.424], ["C", 0.5, 1.0, 0.424], ["C", 0.6667, 0.3333, 0.424], ["C", 0.8333, 0.6667, 0.424], ["C", 0.8333, 0.1667, 0.424], ["Si", 1.0, 0.5, 0.3822], ["Si", 0.1667, 0.8333, 0.3822], ["Si", 0.0, 0.0, 0.3822], ["Si", 0.1667, 0.3333, 0.3822], ["Si", 0.3333, 0.6667, 0.3822], ["Si", 0.3333, 0.1667, 0.3822], ["Si", 0.5, 0.5, 0.3822], ["Si", 0.6667, 0.8333, 0.3822], ["Si", 0.5, 1.0, 0.3822], ["Si", 0.6667, 0.3333, 0.3822], ["Si", 0.8333, 0.6667, 0.3822], ["Si", 0.8333, 0.1667, 0.3822], ["C", 0.1667, 0.6667, 0.3683], ["C", 0.3333, 0.0, 0.3683], ["C", 0.1667, 0.1667, 0.3683], ["C", 0.3333, 0.5, 0.3683], ["C", 0.5, 0.8333, 0.3683], ["C", 0.5, 0.3333, 0.3683], ["C", 0.6667, 0.6667, 0.3683], ["C", 0.8333, 0.0, 0.3683], ["C", 0.6667, 0.1667, 0.3683], ["C", 0.8333, 0.5, 0.3683], ["C", 0.0, 0.8333, 0.3683], ["C", 0.0, 0.3333, 0.3683], ["H", 0.1667, 0.6667, 0.3447], ["H", 0.3333, 0.0, 0.3447], ["H", 0.1667, 0.1667, 0.3447], ["H", 0.3333, 0.5, 0.3447], ["H", 0.5, 0.8333, 0.3447], ["H", 0.5, 0.3333, 0.3447], ["H", 0.6667, 0.6667, 0.3447], ["H", 0.8333, 0.0, 0.3447], ["H", 0.6667, 0.1667, 0.3447], ["H", 0.8333, 0.5, 0.3447], ["H", 0.0, 0.8333, 0.3447], ["H", 0.0, 0.3333, 0.3447], ["Si", 0.0012, 0.506, 0.0001], ["Si", 0.1692, 0.8376, 0.0], ["Si", 0.9973, 0.9954, 0.0001], ["Si", 0.1667, 0.3401, 0.0025], ["Si", 0.3367, 0.6714, 0.001], ["Si", 0.324, 0.1651, 0.9984], ["Si", 0.5013, 0.5065, 0.9996], ["Si", 0.6673, 0.8357, 0.0029], ["Si", 0.5005, 0.0026, 0.9994], ["Si", 0.6657, 0.3378, 0.998], ["Si", 0.8335, 0.6671, 0.0008], ["Si", 0.8397, 0.1733, 0.9995], ["C", 0.1688, 0.6704, 0.0139], ["C", 0.3343, 0.0056, 0.0137], ["C", 0.1617, 0.1669, 0.0136], ["C", 0.336, 0.5036, 0.0144], ["C", 0.5024, 0.8379, 0.0151], ["C", 0.4955, 0.3343, 0.0113], ["C", 0.6664, 0.6679, 0.0151], ["C", 0.8346, 0.003, 0.0135], ["C", 0.6698, 0.1714, 0.0118], ["C", 0.8321, 0.5005, 0.0138], ["C", 0.0008, 0.8335, 0.0145], ["C", 1.0, 0.3387, 0.0149], ["Si", 0.1669, 0.6673, 0.0555], ["Si", 0.3335, 0.0013, 0.0552], ["Si", 0.1658, 0.166, 0.0555], ["Si", 0.3344, 0.5009, 0.0559], ["Si", 0.5003, 0.8342, 0.0561], ["Si", 0.4989, 0.3333, 0.0546], ["Si", 0.6661, 0.6663, 0.0561], ["Si", 0.8337, 0.0007, 0.0557], ["Si", 0.6674, 0.1679, 0.0546], ["Si", 0.8331, 0.4998, 0.0554], ["Si", 0.0004, 0.8334, 0.0557], ["Si", 0.9995, 0.3344, 0.056], ["C", 0.1667, 0.5, 0.0693], ["C", 0.3333, 0.8333, 0.0693], ["C", 0.1667, 1.0, 0.0693], ["C", 0.3333, 0.3333, 0.0693], ["C", 0.5, 0.6667, 0.0693], ["C", 0.5, 0.1667, 0.0693], ["C", 0.6667, 0.5, 0.0693], ["C", 0.8333, 0.8333, 0.0693], ["C", 0.6667, 1.0, 0.0693], ["C", 0.8333, 0.3333, 0.0693], ["C", 0.0, 0.6667, 0.0693], ["C", 0.0, 0.1667, 0.0693], ["Si", 0.1667, 0.5, 0.111], ["Si", 0.3333, 0.8333, 0.111], ["Si", 0.1667, 1.0, 0.111], ["Si", 0.3333, 0.3333, 0.111], ["Si", 0.5, 0.6667, 0.111], ["Si", 0.5, 0.1667, 0.111], ["Si", 0.6667, 0.5, 0.111], ["Si", 0.8333, 0.8333, 0.111], ["Si", 0.6667, 1.0, 0.111], ["Si", 0.8333, 0.3333, 0.111], ["Si", 0.0, 0.6667, 0.111], ["Si", 0.0, 0.1667, 0.111], ["C", 0.1667, 0.6667, 0.125], ["C", 0.3333, 0.0, 0.125], ["C", 0.1667, 0.1667, 0.125], ["C", 0.3333, 0.5, 0.125], ["C", 0.5, 0.8333, 0.125], ["C", 0.5, 0.3333, 0.125], ["C", 0.6667, 0.6667, 0.125], ["C", 0.8333, 0.0, 0.125], ["C", 0.6667, 0.1667, 0.125], ["C", 0.8333, 0.5, 0.125], ["C", 0.0, 0.8333, 0.125], ["C", 0.0, 0.3333, 0.125], ["Si", 0.1667, 0.6667, 0.1666], ["Si", 0.3333, 0.0, 0.1666], ["Si", 0.1667, 0.1667, 0.1666], ["Si", 0.3333, 0.5, 0.1666], ["Si", 0.5, 0.8333, 0.1666], ["Si", 0.5, 0.3333, 0.1666], ["Si", 0.6667, 0.6667, 0.1666], ["Si", 0.8333, 0.0, 0.1666], ["Si", 0.6667, 0.1667, 0.1666], ["Si", 0.8333, 0.5, 0.1666], ["Si", 0.0, 0.8333, 0.1666], ["Si", 0.0, 0.3333, 0.1666], ["C", 1.0, 0.5, 0.1803], ["C", 0.1667, 0.8333, 0.1803], ["C", 0.0, 0.0, 0.1803], ["C", 0.1667, 0.3333, 0.1803], ["C", 0.3333, 0.6667, 0.1803], ["C", 0.3333, 0.1667, 0.1803], ["C", 0.5, 0.5, 0.1803], ["C", 0.6667, 0.8333, 0.1803], ["C", 0.5, 1.0, 0.1803], ["C", 0.6667, 0.3333, 0.1803], ["C", 0.8333, 0.6667, 0.1803], ["C", 0.8333, 0.1667, 0.1803], ["Si", 1.0, 0.5, 0.2221], ["Si", 0.1667, 0.8333, 0.2221], ["Si", 0.0, 0.0, 0.2221], ["Si", 0.1667, 0.3333, 0.2221], ["Si", 0.3333, 0.6667, 0.2221], ["Si", 0.3333, 0.1667, 0.2221], ["Si", 0.5, 0.5, 0.2221], ["Si", 0.6667, 0.8333, 0.2221], ["Si", 0.5, 1.0, 0.2221], ["Si", 0.6667, 0.3333, 0.2221], ["Si", 0.8333, 0.6667, 0.2221], ["Si", 0.8333, 0.1667, 0.2221], ["C", 0.1667, 0.6667, 0.236], ["C", 0.3333, 0.0, 0.236], ["C", 0.1667, 0.1667, 0.236], ["C", 0.3333, 0.5, 0.236], ["C", 0.5, 0.8333, 0.236], ["C", 0.5, 0.3333, 0.236], ["C", 0.6667, 0.6667, 0.236], ["C", 0.8333, 0.0, 0.236], ["C", 0.6667, 0.1667, 0.236], ["C", 0.8333, 0.5, 0.236], ["C", 0.0, 0.8333, 0.236], ["C", 0.0, 0.3333, 0.236], ["H", 0.1667, 0.6667, 0.2596], ["H", 0.3333, 0.0, 0.2596], ["H", 0.1667, 0.1667, 0.2596], ["H", 0.3333, 0.5, 0.2596], ["H", 0.5, 0.8333, 0.2596], ["H", 0.5, 0.3333, 0.2596], ["H", 0.6667, 0.6667, 0.2596], ["H", 0.8333, 0.0, 0.2596], ["H", 0.6667, 0.1667, 0.2596], ["H", 0.8333, 0.5, 0.2596], ["H", 0.0, 0.8333, 0.2596], ["H", 0.0, 0.3333, 0.2596], ["O", 0.2261, 0.4765, 0.7602], ["O", 0.6557, 0.2807, 0.8035], ["Hf", 0.0167, 0.376, 0.7439], ["Si", 0.29, 0.1665, 0.6977], ["O", 0.0814, 0.8778, 0.8133], ["Hf", 0.6727, 0.4928, 0.8078], ["O", 0.1621, 0.3528, 0.9667], ["O", 0.192, 0.2438, 0.8144], ["O", 0.7185, 0.5115, 0.85], ["O", 0.4772, 0.9984, 0.8092], ["N", 0.0926, 0.865, 0.7522], ["Si", 0.2992, 0.3869, 0.8329], ["O", 0.5545, 0.6329, 0.7372], ["O", 0.6572, 0.3177, 0.6406], ["O", 0.1368, 0.6074, 0.7262], ["O", 0.0028, 0.5079, 0.9642], ["N", 0.4392, 0.8439, 0.704], ["O", 0.3968, 0.0982, 0.69], ["O", 0.0788, 0.1846, 0.9255], ["Si", 0.1398, 0.065, 0.8138], ["O", 0.2639, 0.1598, 0.7331], ["O", 0.5117, 0.7353, 0.9163], ["O", 0.6845, 0.1483, 0.851], ["O", 0.9879, 0.4987, 0.6418], ["O", 0.6687, 0.1526, 0.7512], ["Hf", 0.3279, 0.8328, 0.6656], ["O", 0.653, 0.6603, 0.7925], ["Hf", 0.2627, 0.8599, 0.8073], ["Hf", 0.5254, 0.0478, 0.7193], ["Si", 0.8513, 0.0424, 0.7851], ["O", 0.0192, 0.3802, 0.919], ["O", 0.2592, 0.8469, 0.8498], ["O", 0.8146, 0.6491, 0.6377], ["Hf", 0.3568, 0.6495, 0.7245], ["Si", 0.2949, 0.5988, 0.7871], ["O", 0.3265, 0.5338, 0.6887], ["O", 0.6814, 0.9168, 0.8732], ["O", 0.158, 0.6701, 0.9173], ["Si", 0.5768, 0.4941, 0.8666], ["Si", 0.5053, 0.6845, 0.9502], ["O", 0.9594, 0.3171, 0.7035], ["O", 0.3791, 0.0051, 0.7493], ["O", 0.1531, 0.0612, 0.8514], ["Si", 0.7611, 0.0516, 0.8506], ["O", 0.3239, 0.6827, 0.6401], ["Hf", 0.7034, 0.5079, 0.9321], ["Hf", 0.1021, 0.1742, 0.8798], ["O", 0.9124, 0.8095, 0.6817], ["N", 0.9855, 0.9717, 0.9612], ["Si", 0.0239, 0.2817, 0.9449], ["O", 0.1424, 0.0683, 0.6815], ["Hf", 0.9203, 0.7932, 0.7803], ["Si", 0.647, 0.7744, 0.8924], ["Si", 0.8315, 0.8177, 0.9477], ["O", 0.9984, 0.9687, 0.6385], ["Si", 0.3447, 0.4347, 0.664], ["Si", 0.7049, 0.3006, 0.7669], ["Hf", 0.6689, 0.5284, 0.7197], ["O", 0.6459, 0.6198, 0.6843], ["Si", 0.5173, 0.1684, 0.6577], ["N", 0.8227, 0.6717, 0.9638], ["Hf", 0.0158, 0.701, 0.7185], ["O", 0.875, 0.4143, 0.763], ["O", 0.5522, 0.4271, 0.8991], ["O", 0.3796, 0.3339, 0.6875], ["O", 0.8294, 0.6801, 0.741], ["O", 0.4562, 0.1652, 0.8493], ["O", 0.6725, 0.8212, 0.9649], ["O", 0.9247, 0.1411, 0.8628], ["O", 0.162, 0.8592, 0.6388], ["O", 0.1875, 0.6583, 0.7958], ["O", 0.1742, 0.0425, 0.9075], ["Hf", 0.855, 0.3465, 0.671], ["O", 0.6611, 0.3571, 0.9624], ["O", 0.9326, 0.1902, 0.7676], ["O", 0.1996, 0.3488, 0.643], ["O", 0.8392, 0.1941, 0.6421], ["O", 0.1511, 0.8331, 0.6882], ["O", 0.181, 0.8468, 0.9644], ["O", 0.869, 0.512, 0.9145], ["O", 0.643, 0.203, 0.6863], ["O", 0.8716, 0.6097, 0.7987], ["O", 0.4656, 0.4153, 0.837], ["O", 0.318, 0.5281, 0.8167], ["O", 0.695, 0.8157, 0.6425], ["O", 0.6181, 0.3858, 0.7573], ["Si", 0.7616, 0.7289, 0.6611], ["Si", 0.5649, 0.1423, 0.8281], ["N", 0.4884, 0.0064, 0.643], ["O", 0.8352, 0.5086, 0.7008], ["O", 0.8745, 0.187, 0.9634], ["O", 0.4037, 0.9708, 0.9056], ["N", 0.3614, 0.6832, 0.964], ["Si", 0.0161, 0.5294, 0.9277], ["Hf", 0.3266, 0.8347, 0.9384], ["Hf", 0.3074, 0.0104, 0.8746], ["O", 0.5123, 0.5385, 0.9619], ["O", 0.979, 0.0089, 0.7963], ["O", 0.4781, 0.5009, 0.6401], ["O", 0.2423, 0.3668, 0.8668], ["N", 0.4439, 0.7366, 0.7715], ["N", 0.7752, 0.7696, 0.9134], ["Si", 0.5973, 0.7326, 0.7674], ["O", 0.7623, 0.0202, 0.8153], ["O", 0.2828, 0.1522, 0.9621], ["O", 0.5794, 0.6469, 0.8681], ["Si", 0.071, 0.9121, 0.6643], ["Si", 0.2432, 0.0279, 0.7547], ["Si", 0.1403, 0.0765, 0.9409], ["O", 0.3803, 0.181, 0.6401], ["O", 0.7543, 0.8934, 0.765], ["O", 0.4903, 0.9889, 0.9644], ["O", 0.2701, 0.0855, 0.7896]]}, "structure_after_r2scan": {"lattice_angstrom": [[9.228, 5.328, 0.0], [-9.228, 5.328, 0.0], [0.0, 0.0, 45.348]], "sites_fractional": [["Si", 0.9983, 0.4967, 0.6058], ["Si", 0.1623, 0.8348, 0.602], ["Si", 0.9993, 0.993, 0.6038], ["Si", 0.17, 0.3312, 0.6061], ["Si", 0.3305, 0.6653, 0.6039], ["Si", 0.3409, 0.1652, 0.6045], ["Si", 0.4944, 0.4968, 0.6039], ["Si", 0.6713, 0.8278, 0.6061], ["Si", 0.4982, 0.9947, 0.6046], ["Si", 0.6646, 0.3288, 0.6036], ["Si", 0.8282, 0.6586, 0.6019], ["Si", 0.8338, 0.1664, 0.6059], ["C", 0.1635, 0.6658, 0.5909], ["C", 0.3334, 0.9975, 0.5895], ["C", 0.1694, 0.1638, 0.5922], ["C", 0.3301, 0.4984, 0.5904], ["C", 0.5031, 0.83, 0.5919], ["C", 0.501, 0.3339, 0.5902], ["C", 0.6626, 0.6617, 0.5899], ["C", 0.8336, 0.9986, 0.5919], ["C", 0.6655, 0.1626, 0.5906], ["C", 0.8321, 0.494, 0.5903], ["C", 0.9949, 0.8273, 0.5886], ["C", 0.0029, 0.3316, 0.5919], ["Si", 0.1655, 0.666, 0.549], ["Si", 0.3336, 0.9999, 0.5485], ["Si", 0.1673, 0.1664, 0.5496], ["Si", 0.3323, 0.4997, 0.5489], ["Si", 0.5013, 0.833, 0.5495], ["Si", 0.5003, 0.3337, 0.5487], ["Si", 0.6652, 0.6658, 0.5486], ["Si", 0.8329, 0.9998, 0.5496], ["Si", 0.6664, 0.1656, 0.5491], ["Si", 0.8331, 0.4984, 0.5487], ["Si", 0.999, 0.8322, 0.548], ["Si", 0.0009, 0.3331, 0.5497], ["C", 0.1667, 0.5, 0.535], ["C", 0.3333, 0.8333, 0.535], ["C", 0.1667, 1.0, 0.535], ["C", 0.3333, 0.3333, 0.535], ["C", 0.5, 0.6667, 0.535], ["C", 0.5, 0.1667, 0.535], ["C", 0.6667, 0.5, 0.535], ["C", 0.8333, 0.8333, 0.535], ["C", 0.6667, 1.0, 0.535], ["C", 0.8333, 0.3333, 0.535], ["C", 0.0, 0.6667, 0.535], ["C", 0.0, 0.1667, 0.535], ["Si", 0.1667, 0.5, 0.4933], ["Si", 0.3333, 0.8333, 0.4933], ["Si", 0.1667, 1.0, 0.4933], ["Si", 0.3333, 0.3333, 0.4933], ["Si", 0.5, 0.6667, 0.4933], ["Si", 0.5, 0.1667, 0.4933], ["Si", 0.6667, 0.5, 0.4933], ["Si", 0.8333, 0.8333, 0.4933], ["Si", 0.6667, 1.0, 0.4933], ["Si", 0.8333, 0.3333, 0.4933], ["Si", 0.0, 0.6667, 0.4933], ["Si", 0.0, 0.1667, 0.4933], ["C", 0.1667, 0.6667, 0.4794], ["C", 0.3333, 0.0, 0.4794], ["C", 0.1667, 0.1667, 0.4794], ["C", 0.3333, 0.5, 0.4794], ["C", 0.5, 0.8333, 0.4794], ["C", 0.5, 0.3333, 0.4794], ["C", 0.6667, 0.6667, 0.4794], ["C", 0.8333, 0.0, 0.4794], ["C", 0.6667, 0.1667, 0.4794], ["C", 0.8333, 0.5, 0.4794], ["C", 0.0, 0.8333, 0.4794], ["C", 0.0, 0.3333, 0.4794], ["Si", 0.1667, 0.6667, 0.4377], ["Si", 0.3333, 0.0, 0.4377], ["Si", 0.1667, 0.1667, 0.4377], ["Si", 0.3333, 0.5, 0.4377], ["Si", 0.5, 0.8333, 0.4377], ["Si", 0.5, 0.3333, 0.4377], ["Si", 0.6667, 0.6667, 0.4377], ["Si", 0.8333, 0.0, 0.4377], ["Si", 0.6667, 0.1667, 0.4377], ["Si", 0.8333, 0.5, 0.4377], ["Si", 0.0, 0.8333, 0.4377], ["Si", 0.0, 0.3333, 0.4377], ["C", 1.0, 0.5, 0.424], ["C", 0.1667, 0.8333, 0.424], ["C", 0.0, 0.0, 0.424], ["C", 0.1667, 0.3333, 0.424], ["C", 0.3333, 0.6667, 0.424], ["C", 0.3333, 0.1667, 0.424], ["C", 0.5, 0.5, 0.424], ["C", 0.6667, 0.8333, 0.424], ["C", 0.5, 1.0, 0.424], ["C", 0.6667, 0.3333, 0.424], ["C", 0.8333, 0.6667, 0.424], ["C", 0.8333, 0.1667, 0.424], ["Si", 1.0, 0.5, 0.3822], ["Si", 0.1667, 0.8333, 0.3822], ["Si", 0.0, 0.0, 0.3822], ["Si", 0.1667, 0.3333, 0.3822], ["Si", 0.3333, 0.6667, 0.3822], ["Si", 0.3333, 0.1667, 0.3822], ["Si", 0.5, 0.5, 0.3822], ["Si", 0.6667, 0.8333, 0.3822], ["Si", 0.5, 1.0, 0.3822], ["Si", 0.6667, 0.3333, 0.3822], ["Si", 0.8333, 0.6667, 0.3822], ["Si", 0.8333, 0.1667, 0.3822], ["C", 0.1667, 0.6667, 0.3683], ["C", 0.3333, 0.0, 0.3683], ["C", 0.1667, 0.1667, 0.3683], ["C", 0.3333, 0.5, 0.3683], ["C", 0.5, 0.8333, 0.3683], ["C", 0.5, 0.3333, 0.3683], ["C", 0.6667, 0.6667, 0.3683], ["C", 0.8333, 0.0, 0.3683], ["C", 0.6667, 0.1667, 0.3683], ["C", 0.8333, 0.5, 0.3683], ["C", 0.0, 0.8333, 0.3683], ["C", 0.0, 0.3333, 0.3683], ["H", 0.1667, 0.6667, 0.3447], ["H", 0.3333, 0.0, 0.3447], ["H", 0.1667, 0.1667, 0.3447], ["H", 0.3333, 0.5, 0.3447], ["H", 0.5, 0.8333, 0.3447], ["H", 0.5, 0.3333, 0.3447], ["H", 0.6667, 0.6667, 0.3447], ["H", 0.8333, 0.0, 0.3447], ["H", 0.6667, 0.1667, 0.3447], ["H", 0.8333, 0.5, 0.3447], ["H", 0.0, 0.8333, 0.3447], ["H", 0.0, 0.3333, 0.3447], ["Si", 0.0009, 0.5056, 0.9998], ["Si", 0.1689, 0.8376, 0.0], ["Si", 0.9996, 0.9973, 0.0006], ["Si", 0.1668, 0.3398, 0.0022], ["Si", 0.3377, 0.6709, 1.0], ["Si", 0.3257, 0.1659, 0.9988], ["Si", 0.5009, 0.5051, 0.0001], ["Si", 0.6676, 0.836, 0.0023], ["Si", 0.4998, 0.002, 0.9993], ["Si", 0.6657, 0.334, 0.9993], ["Si", 0.8324, 0.6701, 0.9984], ["Si", 0.8407, 0.1725, 0.9993], ["C", 0.1694, 0.67, 0.0133], ["C", 0.3342, 0.0053, 0.0138], ["C", 0.1635, 0.1685, 0.0139], ["C", 0.3357, 0.5032, 0.0143], ["C", 0.5024, 0.8373, 0.0146], ["C", 0.4966, 0.334, 0.0119], ["C", 0.6671, 0.6685, 0.0145], ["C", 0.8347, 0.0025, 0.0134], ["C", 0.6701, 0.169, 0.0122], ["C", 0.8321, 0.5028, 0.0128], ["C", 0.9999, 0.8324, 0.014], ["C", 0.0001, 0.3388, 0.0147], ["Si", 0.1673, 0.6672, 0.0552], ["Si", 0.3335, 0.0012, 0.0552], ["Si", 0.166, 0.1663, 0.0556], ["Si", 0.3341, 0.5009, 0.0558], ["Si", 0.5003, 0.834, 0.0558], ["Si", 0.4988, 0.3331, 0.0549], ["Si", 0.6667, 0.6665, 0.0558], ["Si", 0.8334, 0.0005, 0.0556], ["Si", 0.6676, 0.167, 0.0548], ["Si", 0.8332, 0.5009, 0.055], ["Si", 0.9997, 0.8324, 0.0555], ["Si", 0.9994, 0.3343, 0.0558], ["C", 0.1667, 0.5, 0.0693], ["C", 0.3333, 0.8333, 0.0693], ["C", 0.1667, 1.0, 0.0693], ["C", 0.3333, 0.3333, 0.0693], ["C", 0.5, 0.6667, 0.0693], ["C", 0.5, 0.1667, 0.0693], ["C", 0.6667, 0.5, 0.0693], ["C", 0.8333, 0.8333, 0.0693], ["C", 0.6667, 1.0, 0.0693], ["C", 0.8333, 0.3333, 0.0693], ["C", 0.0, 0.6667, 0.0693], ["C", 0.0, 0.1667, 0.0693], ["Si", 0.1667, 0.5, 0.111], ["Si", 0.3333, 0.8333, 0.111], ["Si", 0.1667, 1.0, 0.111], ["Si", 0.3333, 0.3333, 0.111], ["Si", 0.5, 0.6667, 0.111], ["Si", 0.5, 0.1667, 0.111], ["Si", 0.6667, 0.5, 0.111], ["Si", 0.8333, 0.8333, 0.111], ["Si", 0.6667, 1.0, 0.111], ["Si", 0.8333, 0.3333, 0.111], ["Si", 0.0, 0.6667, 0.111], ["Si", 0.0, 0.1667, 0.111], ["C", 0.1667, 0.6667, 0.125], ["C", 0.3333, 0.0, 0.125], ["C", 0.1667, 0.1667, 0.125], ["C", 0.3333, 0.5, 0.125], ["C", 0.5, 0.8333, 0.125], ["C", 0.5, 0.3333, 0.125], ["C", 0.6667, 0.6667, 0.125], ["C", 0.8333, 0.0, 0.125], ["C", 0.6667, 0.1667, 0.125], ["C", 0.8333, 0.5, 0.125], ["C", 0.0, 0.8333, 0.125], ["C", 0.0, 0.3333, 0.125], ["Si", 0.1667, 0.6667, 0.1666], ["Si", 0.3333, 0.0, 0.1666], ["Si", 0.1667, 0.1667, 0.1666], ["Si", 0.3333, 0.5, 0.1666], ["Si", 0.5, 0.8333, 0.1666], ["Si", 0.5, 0.3333, 0.1666], ["Si", 0.6667, 0.6667, 0.1666], ["Si", 0.8333, 0.0, 0.1666], ["Si", 0.6667, 0.1667, 0.1666], ["Si", 0.8333, 0.5, 0.1666], ["Si", 0.0, 0.8333, 0.1666], ["Si", 0.0, 0.3333, 0.1666], ["C", 1.0, 0.5, 0.1803], ["C", 0.1667, 0.8333, 0.1803], ["C", 0.0, 0.0, 0.1803], ["C", 0.1667, 0.3333, 0.1803], ["C", 0.3333, 0.6667, 0.1803], ["C", 0.3333, 0.1667, 0.1803], ["C", 0.5, 0.5, 0.1803], ["C", 0.6667, 0.8333, 0.1803], ["C", 0.5, 1.0, 0.1803], ["C", 0.6667, 0.3333, 0.1803], ["C", 0.8333, 0.6667, 0.1803], ["C", 0.8333, 0.1667, 0.1803], ["Si", 1.0, 0.5, 0.2221], ["Si", 0.1667, 0.8333, 0.2221], ["Si", 0.0, 0.0, 0.2221], ["Si", 0.1667, 0.3333, 0.2221], ["Si", 0.3333, 0.6667, 0.2221], ["Si", 0.3333, 0.1667, 0.2221], ["Si", 0.5, 0.5, 0.2221], ["Si", 0.6667, 0.8333, 0.2221], ["Si", 0.5, 1.0, 0.2221], ["Si", 0.6667, 0.3333, 0.2221], ["Si", 0.8333, 0.6667, 0.2221], ["Si", 0.8333, 0.1667, 0.2221], ["C", 0.1667, 0.6667, 0.236], ["C", 0.3333, 0.0, 0.236], ["C", 0.1667, 0.1667, 0.236], ["C", 0.3333, 0.5, 0.236], ["C", 0.5, 0.8333, 0.236], ["C", 0.5, 0.3333, 0.236], ["C", 0.6667, 0.6667, 0.236], ["C", 0.8333, 0.0, 0.236], ["C", 0.6667, 0.1667, 0.236], ["C", 0.8333, 0.5, 0.236], ["C", 0.0, 0.8333, 0.236], ["C", 0.0, 0.3333, 0.236], ["H", 0.1667, 0.6667, 0.2596], ["H", 0.3333, 0.0, 0.2596], ["H", 0.1667, 0.1667, 0.2596], ["H", 0.3333, 0.5, 0.2596], ["H", 0.5, 0.8333, 0.2596], ["H", 0.5, 0.3333, 0.2596], ["H", 0.6667, 0.6667, 0.2596], ["H", 0.8333, 0.0, 0.2596], ["H", 0.6667, 0.1667, 0.2596], ["H", 0.8333, 0.5, 0.2596], ["H", 0.0, 0.8333, 0.2596], ["H", 0.0, 0.3333, 0.2596], ["O", 0.2059, 0.4444, 0.7605], ["O", 0.6158, 0.2545, 0.7988], ["Hf", 0.9991, 0.3491, 0.7437], ["Si", 0.2853, 0.1527, 0.6984], ["O", 0.0614, 0.8436, 0.8127], ["Hf", 0.6667, 0.4665, 0.8115], ["O", 0.1631, 0.3537, 0.9665], ["O", 0.1994, 0.2128, 0.8147], ["O", 0.7061, 0.4719, 0.8532], ["O", 0.457, 0.9676, 0.8074], ["N", 0.0712, 0.8405, 0.751], ["Si", 0.2799, 0.3517, 0.8361], ["O", 0.5405, 0.6015, 0.737], ["O", 0.654, 0.3079, 0.6406], ["O", 0.1225, 0.5849, 0.7264], ["O", 0.9994, 0.5092, 0.964], ["N", 0.4284, 0.8226, 0.7035], ["O", 0.3917, 0.0853, 0.6898], ["O", 0.0844, 0.1826, 0.9255], ["Si", 0.1243, 0.0315, 0.8138], ["O", 0.2521, 0.137, 0.7336], ["O", 0.5318, 0.7143, 0.9152], ["O", 0.671, 0.1408, 0.8454], ["O", 0.9844, 0.4891, 0.6417], ["O", 0.6521, 0.1081, 0.7524], ["Hf", 0.3205, 0.8201, 0.665], ["O", 0.6315, 0.617, 0.7929], ["Hf", 0.2425, 0.8261, 0.8074], ["Hf", 0.5156, 0.0269, 0.7186], ["Si", 0.8368, 0.0121, 0.7833], ["O", 0.0167, 0.3767, 0.9192], ["O", 0.245, 0.8224, 0.8502], ["O", 0.8111, 0.6443, 0.6376], ["Hf", 0.3425, 0.6291, 0.7248], ["Si", 0.2756, 0.5615, 0.7882], ["O", 0.3164, 0.5178, 0.6886], ["O", 0.6444, 0.9007, 0.869], ["O", 0.1538, 0.6682, 0.9173], ["Si", 0.5808, 0.4891, 0.8695], ["Si", 0.5084, 0.6789, 0.9497], ["O", 0.9487, 0.2983, 0.7032], ["O", 0.3597, 0.9729, 0.7471], ["O", 0.1215, 0.018, 0.8518], ["Si", 0.7381, 0.035, 0.8467], ["O", 0.3205, 0.6737, 0.6398], ["Hf", 0.6975, 0.4882, 0.9352], ["Hf", 0.0531, 0.1117, 0.8811], ["O", 0.9049, 0.8019, 0.6818], ["N", 0.9927, 0.9781, 0.9624], ["Si", 0.0264, 0.2774, 0.9444], ["O", 0.1393, 0.0574, 0.6815], ["Hf", 0.901, 0.7635, 0.7794], ["Si", 0.6681, 0.7935, 0.8909], ["Si", 0.8411, 0.8394, 0.9453], ["O", 0.9945, 0.9613, 0.6385], ["Si", 0.3394, 0.4215, 0.6639], ["Si", 0.6782, 0.2628, 0.7629], ["Hf", 0.6535, 0.5015, 0.7171], ["O", 0.6391, 0.6098, 0.6836], ["Si", 0.5131, 0.156, 0.6576], ["N", 0.8177, 0.68, 0.96], ["Hf", 0.0026, 0.6785, 0.7174], ["O", 0.8488, 0.3783, 0.7622], ["O", 0.5513, 0.4317, 0.9029], ["O", 0.3746, 0.321, 0.6879], ["O", 0.8125, 0.6393, 0.7417], ["O", 0.4288, 0.1371, 0.8464], ["O", 0.6723, 0.8222, 0.964], ["O", 0.9001, 0.1146, 0.8595], ["O", 0.1587, 0.853, 0.6387], ["O", 0.1701, 0.6257, 0.7959], ["O", 0.1688, 0.0236, 0.9094], ["Hf", 0.849, 0.3329, 0.67], ["O", 0.6583, 0.3387, 0.9635], ["O", 0.9186, 0.1551, 0.7643], ["O", 0.1956, 0.3379, 0.6427], ["O", 0.8351, 0.1826, 0.6415], ["O", 0.1398, 0.8156, 0.6879], ["O", 0.1785, 0.8473, 0.9643], ["O", 0.8634, 0.5061, 0.9148], ["O", 0.6376, 0.1853, 0.6856], ["O", 0.858, 0.5805, 0.7994], ["O", 0.4544, 0.4114, 0.8435], ["O", 0.287, 0.4858, 0.8184], ["O", 0.6907, 0.8096, 0.6422], ["O", 0.5879, 0.3206, 0.7442], ["Si", 0.7555, 0.7218, 0.661], ["Si", 0.5374, 0.1168, 0.8246], ["N", 0.4816, 0.9938, 0.6427], ["O", 0.8278, 0.4948, 0.6978], ["O", 0.8768, 0.1846, 0.9632], ["O", 0.3999, 0.9593, 0.9045], ["N", 0.3656, 0.6832, 0.9625], ["Si", 0.013, 0.525, 0.9276], ["Hf", 0.3232, 0.834, 0.9387], ["Hf", 0.29, 0.9861, 0.8742], ["O", 0.512, 0.5329, 0.9625], ["O", 0.9656, 0.9833, 0.7963], ["O", 0.4724, 0.4901, 0.6401], ["O", 0.2014, 0.3054, 0.8681], ["N", 0.4273, 0.6987, 0.7727], ["N", 0.8271, 0.8708, 0.9097], ["Si", 0.5793, 0.6932, 0.768], ["O", 0.7418, 0.9956, 0.8121], ["O", 0.2898, 0.1568, 0.9622], ["O", 0.6355, 0.6605, 0.869], ["Si", 0.0643, 0.9016, 0.6643], ["Si", 0.2278, 0.9994, 0.7539], ["Si", 0.1457, 0.0768, 0.9416], ["O", 0.3796, 0.1736, 0.64], ["O", 0.7424, 0.8528, 0.7657], ["O", 0.4869, 0.988, 0.9643], ["O", 0.2535, 0.0455, 0.7894]]}, "definitions": "The barrier for holes is the channel's valence edge less the insulator's, and that for electrons is the insulator's conduction edge less the channel's. By our own rule, the glass's valence edge passes over one filled level for every 20 anions, which in oxides usually puts it 0.2 to 0.7 eV under the highest, and with nitrogen can put it further. Its conduction edge passes over up to as many empty levels that are spread over fewer than ten atoms.", "run_times": ["r²SCAN and HSE06 on the channel's crystal (8 atoms): 8 s on 16 vCPUs (Intel Xeon).", "melt, quench and vibrations of the glass with PET-MAD, 6 runs (110 atoms): 2,284 to 2,902 s each on 4 vCPUs (AMD EPYC).", "r²SCAN relaxation of the glass in the DFT code, 6 runs (110 atoms): 137 to 365 s each on 16 vCPUs (AMD EPYC, Intel Xeon).", "levels of the glass in the DFT code, once with HSE06 and twice with dielectric-dependent PBE0, 6 runs (110 atoms): 372 to 637 s each on 16 vCPUs (AMD EPYC, Intel Xeon).", "melt and quench of the insulator on the channel with PET-MAD, 10 runs (281 atoms): 1,074 to 1,912 s each on 16 vCPUs (AMD EPYC, Intel Xeon).", "r²SCAN relaxation of the stack in the DFT code, 10 runs (377 atoms): 269 to 599 s each on 16 vCPUs (AMD EPYC, Intel Xeon)."]}